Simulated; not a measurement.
{"property": "hyperfine couplings of a paramagnetic defect, as ESR and ENDOR would see them", "host": "α-Al₂O₃", "formula": "Al2O3", "defect": "Ca on a site of Al next to Ge on a site of Al", "symbol": "Ca_Al–Ge_Al", "charge": 1, "spin_S": "1/2", "method": "Every coupling is calculated by DFT, and not measured, in the plane-wave PAW program VASP 6.6.1 (a patched build), with the tensors as in Szász, Hornos, Marsman and Gali (Phys. Rev. B 88, 075202). Each is under its method's name: the screened hybrid HSE06; DD-PBE0, an unscreened hybrid with a share of 1/ε∞ = 0.322 of exact exchange (with ε∞ from r²SCAN in our DFT code); the meta-GGA r²SCAN; or the GGA PBEsol. With less exact exchange a trapped carrier tends to spread further. The cell has 190 sites, on r²SCAN's lattice from our DFT code, with the Γ point alone, a cutoff of 400 eV and the PAW files Al_GW, Ca_sv_GW, Ge_d_GW and O. The starting structure and the spin came from an earlier search over sites, shapes and spins, in r²SCAN and HSE06 in our DFT code. HSE06 relaxed it at that spin, aiming at forces under 0.05 eV/Å. Each method was then made self-consistent at that one structure and spin, from HSE06's orbitals. The contact term includes VASP's perturbative term for the core's polarisation at O, which VASP finds with a GGA's potential in every method. It leaves out the frozen core's polarisation at Al, Ca and Ge. The calculation is scalar-relativistic, with no spin–orbit coupling, and so has no g shift and no orbital term. It has no vibrations either. Nuclear spins, moments and abundances are from EasySpin's table, after Stone (IAEA INDC(NDS)-0658 and 0650).", "lab_check": "For nuclei other than transition-metal guests' own, the method passed its check against 73 measured couplings of 45 centres: HSE06's median error in a coupling's size was 7%, with 65 within 30%. DD-PBE0's was 7%, r²SCAN's 10% and PBEsol's 19%. HSE06's median error in 16 measured quadrupole couplings' sizes was 8%, and 58 of 71 centres had the point group of their source's model. Signs weren't checked, and many of the measured values were read from abstracts or from others' tables. Another 8 measured centres have no finished calculation.", "known_error": "In tests in HSE06 on a few centres, the largest coupling of the atom with the most spin changed by up to 7% in a cell twice as large (5 centres, in SiC, AlN, Si₃N₄ and HfO₂), by up to 3% with a higher cutoff and finer grids (9 centres), and by under 1% when relaxed further (10). In the first two of those tests, weaker couplings changed by up to 11% and 6%. All of those were at the Γ point. For five more centres in smaller cells of InGaZnO₄, In₂O₃ and ZnO, three of them at a mean-value point, the higher cutoff and finer grids changed none by over 4%. In narrower gaps the spin reaches further, and the errors are larger: for Se⁺ in Si, in PBEsol, 512 sites on a mesh changed the nearest Si's coupling by about 20%, and a weaker one by over a factor of two. Each PAW file was tested on a few small radicals or free ions, against all-electron X2C in PySCF in the same functional, with the coupling's operator by our own code. Each isotope below has VASP's error in a for the worst test with s-like spin, and for the worst with pure p or d spin, whose a comes from polarisation alone, where there was such a test. Those errors are percentages of the all-electron HSE06 value, and a positive one lies on the side away from zero. With p or d spin, much of r²SCAN's and PBEsol's difference from HSE06 in a is this error in the core's treatment, so b and the atoms' spins compare the functionals more fairly. The field gradients weren't tested in that way. Quadrupole couplings of B, Zn, Ga, Ge and In may be somewhat off. Searching 61 defects again, with three times the random moves, found a lower state at 7 of their 183 stable charges (4%).", "definitions": "Couplings are for H = S·A·I, with the state's whole spin S, and include the sign of the isotope's magnetic moment. The isotropic part a is the contact term. The axial part b is half of the dipolar principal value of largest size, so an axial tensor has a + 2b along its axis and a − b across it. At g = 2, 28.0 MHz splits a line by 1 mT. Vzz is the electric field gradient's principal value of largest size, and η is |Vxx − Vyy|/|Vzz|. In the methods other than HSE06, b and Vzz are from the principal values whose axes lie nearest to HSE06's. An atom's spin is the net spin, in electrons, of all the space that is nearer to it than to any other atom, so a vacancy's is shared among its neighbours. The parts by angular momentum are those within its PAW sphere, which misses much of a diffuse orbital and can take in some of a neighbour's. Places are in Å from the defect's middle. They and the axes are in the Cartesian frame of the primitive cell below. A small v is a vacancy.", "notes": ["The quadrupole coupling of Al may be somewhat too small, through its PAW file."], "structure_in_HSE06": {"in_words": "One Ca lies 0.38 Å from a 6-fold site of Al, with 6 O at 2.06 to 2.37 Å. One Ge lies on a 6-fold site of Al, with 6 O at 1.88 to 1.92 Å. Those two atoms are 2.94 Å apart.", "atoms_as_element_x_y_z_spin": ["Ca 0.04 0.00 1.47 0.02", "Ge -0.04 0.00 -1.47 0.00", "O -0.94 1.37 -2.39 0.00", "O -0.77 -1.47 -2.39 0.00", "O 1.59 0.10 -2.39 0.00", "O -1.55 -0.01 -0.30 0.00", "O 0.72 1.32 -0.30 0.00", "O 0.75 -1.32 -0.31 0.00", "O -0.91 1.75 1.97 0.00", "O -1.13 -1.63 1.98 0.00", "O 2.10 -0.19 2.00 0.43", "O 3.87 -1.36 1.84 0.49"]}, "spin_on_all_atoms_by_element": {"HSE06": {"Al": -0.02, "Ca": 0.01, "Ge": 0.0, "O": 1.0}, "DD-PBE0": {"Al": -0.02, "Ca": 0.01, "Ge": 0.0, "O": 1.0}, "r²SCAN": {"Al": -0.01, "Ca": 0.01, "Ge": 0.0, "O": 1.0}, "PBEsol": {"Al": -0.01, "Ca": 0.02, "Ge": 0.0, "O": 0.99}}, "isotopes": {"⁴³Ca": {"I": "7/2", "γ/2π_MHz/T": -2.869, "Q_barn": -0.0408, "natural_abundance_percent": 0.135, "tests_on_radicals": {"with s-like spin": {"all_electron_a_in_HSE06_MHz": -299, "VASP's_error_percent": {"HSE06": 2, "r²SCAN": 3, "PBEsol": 3}}, "VASP's_error_in_b_in_HSE06_percent": -3}}, "⁷³Ge": {"I": "9/2", "γ/2π_MHz/T": -1.49, "Q_barn": -0.19, "natural_abundance_percent": 7.73, "tests_on_radicals": {"with s-like spin": {"all_electron_a_in_HSE06_MHz": -209, "VASP's_error_percent": {"HSE06": -3, "r²SCAN": -4, "PBEsol": 0}}, "with pure p spin": {"all_electron_a_in_HSE06_MHz": -60.2, "VASP's_error_percent": {"HSE06": -12, "r²SCAN": -18, "PBEsol": 1}}, "VASP's_error_in_b_in_HSE06_percent": -1}}, "¹⁷O": {"I": "5/2", "γ/2π_MHz/T": -5.774, "Q_barn": -0.0256, "natural_abundance_percent": 0.038, "tests_on_radicals": {"with s-like spin": {"all_electron_a_in_HSE06_MHz": -275, "VASP's_error_percent": {"HSE06": 3, "r²SCAN": 15, "PBEsol": 6}}, "with pure p spin": {"all_electron_a_in_HSE06_MHz": -58.8, "VASP's_error_percent": {"HSE06": 5, "r²SCAN": 69, "PBEsol": 19}}, "VASP's_error_in_b_in_HSE06_percent": 2}}, "²⁷Al": {"I": "5/2", "γ/2π_MHz/T": 11.103, "Q_barn": 0.1466, "natural_abundance_percent": 100.0, "tests_on_radicals": {"with s-like spin": {"all_electron_a_in_HSE06_MHz": 640, "VASP's_error_percent": {"HSE06": -1, "r²SCAN": -5, "PBEsol": 0}}, "with pure p spin": {"all_electron_a_in_HSE06_MHz": -118, "VASP's_error_percent": {"HSE06": 4, "r²SCAN": 11, "PBEsol": -4}}, "VASP's_error_in_b_in_HSE06_percent": 0}}}, "about_the_shells": "No symmetry was imposed on the runs. The approximate point group has those of the crystal's operations that keep the nearby atoms within 0.07 Å (0.2 Å in a flexible network, if its bonds match), and the main spins and their couplings within 15%, in HSE06 or on a mesh if one was run. Spins and tensors are averaged over it, since the supercell and its k-point often have less symmetry than the defect. Where they split like nuclei by more than that, the group found is too low. A shell is the nuclei of one element that lie about as far from the defect's middle and whose principal values match within about 5% of the largest, by symmetry or by chance. Its values are their mean, and its place, neighbours and axis are those of one of them. Only the defect's own atoms, those with the most spin and the most strongly coupled are given, and none that lies nearly as close to the defect's image in the next cell. The values are for one frozen structure, whose spin can be gathered on fewer atoms than ESR finds. A real centre that hops or tunnels between like distortions shows their average, and one on another of the host's sites may differ.", "approximate_point_group": "C1", "shells": [{"nucleus": "⁴³Ca", "count": 1, "role": "the defect's own", "place_Å": "0.04 0.00 1.47", "from_the_nearest_atom_with_the_most_spin_Å": 4.08, "neighbours": "6 O at 2.06 to 2.37 Å", "spin_on_each_atom": {"HSE06": 0.015, "DD-PBE0": 0.015, "r²SCAN": 0.015, "PBEsol": 0.017}, "spin_in_its_sphere_in_HSE06": {"s": 0.003, "p": 0.006, "d": 0.009}, "isotropic_a_MHz": {"HSE06": -12.2, "DD-PBE0": -12.8, "r²SCAN": -10.2, "PBEsol": -5.34}, "axial_b_MHz": {"HSE06": -3.52, "DD-PBE0": -3.42, "r²SCAN": -3.75, "PBEsol": -4.08}, "principal_values_in_HSE06_MHz": [-19.2, -8.7, -8.69], "axis_of_b_in_HSE06": "0.95 0.00 0.31", "quadrupole_coupling_eQVzz/h_MHz": {"HSE06": -5.39, "DD-PBE0": -5.44, "r²SCAN": -5.32, "PBEsol": -5.13}, "η_in_HSE06": 0.57}, {"nucleus": "⁷³Ge", "count": 1, "role": "the defect's own", "place_Å": "-0.04 0.00 -1.47", "from_the_nearest_atom_with_the_most_spin_Å": 5.3, "neighbours": "6 O at 1.88 to 1.92 Å", "spin_on_each_atom": {"HSE06": 0.0, "DD-PBE0": 0.0, "r²SCAN": 0.0, "PBEsol": 0.0}, "isotropic_a_MHz": {"HSE06": 0.12, "DD-PBE0": 0.09, "r²SCAN": 0.24, "PBEsol": 0.33}, "axial_b_MHz": {"HSE06": -0.03, "DD-PBE0": -0.03, "r²SCAN": -0.03, "PBEsol": -0.02}, "principal_values_in_HSE06_MHz": [0.14, 0.14, 0.06], "quadrupole_coupling_eQVzz/h_MHz": {"HSE06": -4.23, "DD-PBE0": -4.47, "r²SCAN": -3.49, "PBEsol": -3.32}, "η_in_HSE06": 0.61}, {"nucleus": "¹⁷O", "count": 1, "role": "the one with the most spin in HSE06", "place_Å": "3.87 -1.36 1.84", "neighbours": "4 Al at 1.87 to 2.18 Å and 1 O at 2.12 Å", "spin_on_each_atom": {"HSE06": 0.49, "DD-PBE0": 0.507, "r²SCAN": 0.446, "PBEsol": 0.397}, "spin_in_its_sphere_in_HSE06": {"s": 0.011, "p": 0.42}, "isotropic_a_MHz": {"HSE06": -59.9, "DD-PBE0": -66.2, "r²SCAN": -78.7, "PBEsol": -35.7}, "core's_part_of_a_in_HSE06_MHz": 68.1, "axial_b_MHz": {"HSE06": -80.9, "DD-PBE0": -83.7, "r²SCAN": -74.0, "PBEsol": -63.9}, "principal_values_in_HSE06_MHz": [-222, 21.1, 20.9], "axis_of_b_in_HSE06": "0.76 -0.55 -0.34", "quadrupole_coupling_eQVzz/h_MHz": {"HSE06": -8.34, "DD-PBE0": -8.73, "r²SCAN": -7.31, "PBEsol": -6.08}, "η_in_HSE06": 0.4}, {"nucleus": "¹⁷O", "count": 1, "place_Å": "2.10 -0.19 2.00", "from_the_nearest_atom_with_the_most_spin_Å": 2.12, "neighbours": "3 Al at 1.86 to 1.94 Å, 1 O at 2.12 Å and 1 Ca at 2.14 Å", "spin_on_each_atom": {"HSE06": 0.429, "DD-PBE0": 0.434, "r²SCAN": 0.406, "PBEsol": 0.366}, "spin_in_its_sphere_in_HSE06": {"s": 0.011, "p": 0.37}, "isotropic_a_MHz": {"HSE06": -70.5, "DD-PBE0": -76.5, "r²SCAN": -84.7, "PBEsol": -47.3}, "core's_part_of_a_in_HSE06_MHz": 59.9, "axial_b_MHz": {"HSE06": -71.9, "DD-PBE0": -73.2, "r²SCAN": -68.0, "PBEsol": -59.2}, "principal_values_in_HSE06_MHz": [-214, 1.67, 1.12], "axis_of_b_in_HSE06": "0.94 -0.33 -0.01", "quadrupole_coupling_eQVzz/h_MHz": {"HSE06": -6.6, "DD-PBE0": -6.82, "r²SCAN": -5.9, "PBEsol": -4.84}, "η_in_HSE06": 0.27}, {"nucleus": "²⁷Al", "count": 1, "place_Å": "2.33 -1.41 3.38", "from_the_nearest_atom_with_the_most_spin_Å": 2.18, "neighbours": "6 O at 1.80 to 2.18 Å", "spin_on_each_atom": {"HSE06": -0.007, "DD-PBE0": -0.008, "r²SCAN": -0.005, "PBEsol": -0.002}, "spin_in_its_sphere_in_HSE06": {"s": -0.003, "p": -0.004, "d": -0.001}, "isotropic_a_MHz": {"HSE06": -23.3, "DD-PBE0": -26.0, "r²SCAN": -18.1, "PBEsol": -14.2}, "axial_b_MHz": {"HSE06": 0.48, "DD-PBE0": 0.56, "r²SCAN": 0.33, "PBEsol": 0.07}, "principal_values_in_HSE06_MHz": [-24.1, -23.5, -22.3], "axis_of_b_in_HSE06": "-0.45 0.73 -0.52", "quadrupole_coupling_eQVzz/h_MHz": {"HSE06": -6.83, "DD-PBE0": -6.82, "r²SCAN": -6.75, "PBEsol": -6.9}, "η_in_HSE06": 0.82}, {"nucleus": "²⁷Al", "count": 1, "place_Å": "2.39 -1.41 0.52", "from_the_nearest_atom_with_the_most_spin_Å": 1.99, "neighbours": "6 O at 1.80 to 2.01 Å", "spin_on_each_atom": {"HSE06": -0.007, "DD-PBE0": -0.008, "r²SCAN": -0.006, "PBEsol": -0.005}, "spin_in_its_sphere_in_HSE06": {"s": -0.002, "p": -0.003, "d": -0.002}, "isotropic_a_MHz": {"HSE06": -15.3, "DD-PBE0": -16.4, "r²SCAN": -13.3, "PBEsol": -12.3}, "axial_b_MHz": {"HSE06": 0.57, "DD-PBE0": 0.51, "r²SCAN": 0.59, "PBEsol": 0.64}, "principal_values_in_HSE06_MHz": [-16.4, -15.3, -14.1], "quadrupole_coupling_eQVzz/h_MHz": {"HSE06": -3.98, "DD-PBE0": -4.02, "r²SCAN": -3.84, "PBEsol": -3.87}, "η_in_HSE06": 0.94}, {"nucleus": "²⁷Al", "count": 1, "place_Å": "4.77 0.07 1.04", "from_the_nearest_atom_with_the_most_spin_Å": 1.87, "neighbours": "6 O at 1.84 to 1.98 Å", "spin_on_each_atom": {"HSE06": -0.004, "DD-PBE0": -0.005, "r²SCAN": -0.004, "PBEsol": -0.003}, "spin_in_its_sphere_in_HSE06": {"s": -0.001, "p": -0.003, "d": -0.001}, "isotropic_a_MHz": {"HSE06": -11.6, "DD-PBE0": -12.2, "r²SCAN": -11.3, "PBEsol": -9.69}, "axial_b_MHz": {"HSE06": 0.75, "DD-PBE0": 0.75, "r²SCAN": 0.65, "PBEsol": 0.61}, "principal_values_in_HSE06_MHz": [-12.7, -12.1, -10.1], "axis_of_b_in_HSE06": "0.70 0.58 -0.41", "quadrupole_coupling_eQVzz/h_MHz": {"HSE06": -1.2, "DD-PBE0": -1.22, "r²SCAN": -1.17, "PBEsol": -1.29}, "η_in_HSE06": 0.88}, {"nucleus": "¹⁷O", "count": 1, "place_Å": "6.36 -2.63 1.94", "from_the_nearest_atom_with_the_most_spin_Å": 2.8, "neighbours": "4 Al at 1.84 to 1.98 Å", "spin_on_each_atom": {"HSE06": 0.022, "DD-PBE0": 0.02, "r²SCAN": 0.03, "PBEsol": 0.034}, "spin_in_its_sphere_in_HSE06": {"s": 0.001, "p": 0.02}, "isotropic_a_MHz": {"HSE06": -3.39, "DD-PBE0": -3.69, "r²SCAN": -4.75, "PBEsol": -2.09}, "core's_part_of_a_in_HSE06_MHz": 3.3, "axial_b_MHz": {"HSE06": -4.19, "DD-PBE0": -3.8, "r²SCAN": -5.29, "PBEsol": -5.67}, "principal_values_in_HSE06_MHz": [-11.8, 0.82, 0.78], "axis_of_b_in_HSE06": "0.92 -0.34 0.22", "quadrupole_coupling_eQVzz/h_MHz": {"HSE06": 2.21, "DD-PBE0": 2.24, "r²SCAN": 1.99, "PBEsol": 1.87}, "η_in_HSE06": 0.63}], "agreement_between_methods": {"about": "Each is against HSE06. The overlap is 1 − Σ|s − s′|/Σ(|s| + |s′|) over all atoms, and is 1 where their spins are the same. The counts and the mean are over the shells above that have a principal value of 5 MHz or more in HSE06, and the mean is of the changes' sizes, in the principal value whose axis lies nearest to that of HSE06's largest.", "DD-PBE0": {"overlap_of_the_atoms'_spins": 0.98, "shells_with_the_same_sign_of_a": "7 of 7", "same_strongest_shell": true, "mean_change_in_the_largest_principal_value_percent": 5}, "r²SCAN": {"overlap_of_the_atoms'_spins": 0.93, "shells_with_the_same_sign_of_a": "7 of 7", "same_strongest_shell": true, "mean_change_in_the_largest_principal_value_percent": 12}, "PBEsol": {"overlap_of_the_atoms'_spins": 0.85, "shells_with_the_same_sign_of_a": "7 of 7", "same_strongest_shell": false, "mean_change_in_the_largest_principal_value_percent": 23}}, "host_crystal": {"space_group": "R-3c", "primitive_cell_Å": ["-4.7596 0.0000 0.0000", "2.3798 -4.1219 0.0000", "-2.3798 1.3740 4.3321"], "supercell_matrix": [[-2, -3, -1], [0, 2, -1], [3, 0, -1]], "nearest_image_Å": 12.7}, "run_times": ["a rough start in PBEsol or PBEsol+U, an HSE06 relaxation, and the couplings in HSE06 and then in the three other methods, in VASP (190 atoms): 3,934 s on 16 vCPUs (Intel Xeon)."]}